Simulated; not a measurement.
{"formula": "Nb2CP", "space_group": "P6_3/mmc", "property": "vacancy", "of": {"defect": "C vacancy", "charge": 0}, "method": {"name": "r²SCAN supercell, relaxed in a fixed cell", "program": "dft", "known_error": "In 25 pure metals the vacancy's energy was 0.3 eV from the measured one on average and up to 1.1 eV off; no alloy or metallic compound was checked, and of magnetic compounds only two oxides, whose O vacancies were 0.3 and 0.9 eV too high."}, "notes": ["It is in a supercell of 72 atoms that repeats every 9.9 Å."], "caution": "Some of these results are doubtful; see the notes after them.", "structure": {"cell": {"a": 3.305, "c": 11.549}, "sites": [["Nb", "4f", "1/3", "2/3", 0.5996], ["C", "2a", 0, 0, 0], ["P", "2c", "1/3", "2/3", 0.25]], "relaxed_in": "r²SCAN", "starting_structure": "a calculated one from the Materials Project"}, "values": {"formation_energy_with_its_atom_put_in_its_element_eV": 1.25, "the_same_with_no_atom_moved_eV": 1.42, "element_as": "graphite (space group P6_3/mmc)", "change_of_net_moment_muB": 0.0}, "ground_state": {"method": "r²SCAN", "program": "dft", "energy_above_hull_meV_per_atom": 11, "magnetic_order": "none"}, "notes_on_the_results": {"notes": ["The energy with no atom moved is rough, since it adds the gain by relaxing as found on the relaxation's coarser k-points.", "Relaxing moves the nearest atoms: 6 Nb by 0.04 Å outwards.", "The final run's finer k-points raised the vacancy's energy by 0.10 eV, which is included. A learned potential (PET-OMat) gave DFT its first guess, and found no other low minimum by pushing the atoms around this vacancy.", "The crystal lies above a mixture that has elemental C, so C's chemical potential in it may be above the element's, which would raise the energy by as much."]}, "run_times": {"this_property": ["The learned potential PET-OMat, relaxations of a supercell with a vacancy (71 atoms, 1 defect position): 44 s on 16 vCPUs (Intel Xeon).", "r²SCAN relaxation in a fixed cell, 2 runs (3×3×3 k-mesh, 5 steps): 23 s (72 atoms) and 24 s (71 atoms) on 16 vCPUs (AMD EPYC).", "r²SCAN single point, 4 runs (71 atoms): from 17 s (3×3×3 k-mesh) to 51 s (180 k-points) on 16 vCPUs (AMD EPYC), summing to 2.2 min.", "r²SCAN single point, 2 runs (8 atoms): 7 s (243 k-points) and 15 s (1,620 k-points) on 4 vCPUs (AMD EPYC).", "Together these used 61 vCPU-minutes.", "Its runs, timed or not, include those on the perfect crystal, but not any shared ones behind its element's energy."]}}